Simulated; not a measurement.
{"formula": "YPt2Zn2", "space_group": "I4/mmm", "property": "relaxed structure and formation energy", "method": {"name": "r²SCAN", "program": "our DFT code", "known_error": "On alloys and other crystals with few anions or none in our tests, it missed measured formation enthalpies by 0.05 eV per atom and volumes by 1.5% on average. Its competing phases and elements may have used any of our builds. Put on one zero, their energies agreed within 0.13 meV per atom in nine of ten, but about one magnetic run in fifty ended in another state."}, "notes": ["A learned potential took the relaxation's first steps, and DFT finished it. No distortion of lower symmetry was looked for, except any that an order of spins or orbitals brings, so the crystal may be unstable against one.", "The values with spin–orbit coupling rest on a further run, with no atom moved. All the others leave it out. In our tests on six compounds, our DFT code and VASP differed by 0.01 eV per atom on average in the coupling's effect on the formation energy.", "The hull is built from a list of measured and predicted phases of these elements, in the same method. Most of those were relaxed by a learned potential and then loosely by DFT, which in a few left the potential's cell as it was.", "In our tests the cohesive energies of 22 transition metals missed by 0.4 eV per atom on average, and a compound carries its elements' errors in proportion.", "The states at the Fermi level are averaged over about 0.1 eV.", "The formation energy is relative to hcp Y (ferromagnetic in r²SCAN, unlike the real metal; the moments lower that metal by about 40 meV per Y atom), fcc Pt and hcp Zn.", "Our list of phases has no other structure of this formula, so none was compared."], "structure": {"cell": {"a": 3.811, "c": 12.43}, "sites": [["Y", "2a", 0, 0, 0], ["Pt", "4e", 0, 0, 0.3911], ["Zn", "4d", 0, 0.5, 0.25]], "relaxed_in": "r²SCAN", "before_relaxation": {"source": "a calculated one from the Open Quantum Materials Database", "space_group": "I4/mmm", "cell": {"a": 3.855, "c": 12.439}, "sites": [["Y", "2a", 0, 0, 0], ["Pt", "4e", 0, 0, 0.3917], ["Zn", "4d", 0, 0.5, 0.25]]}}, "values": {"formation_energy_eV_per_atom": -0.89, "energy_above_hull_meV_per_atom": 18, "cohesive_energy_eV_per_atom": 4.57, "band_gap_eV": 0.0, "states_at_fermi_level_per_eV_per_atom": 0.4, "unenhanced_sommerfeld_coefficient_mJ_per_K2_per_mol_of_atoms": 0.95, "density_g_per_cm3": 11.22, "volume_Å3_per_atom": 18.05, "magnetic_order": "none", "formation_energy_with_spin_orbit_eV_per_atom": -0.863, "band_gap_with_spin_orbit_eV": 0.0, "states_at_fermi_level_with_spin_orbit_per_eV_per_atom": 0.41, "dimensions_of_bonding": 3, "is_polar": false, "nearest_neighbours_Å": {"Pt–Zn": 2.59, "Y–Pt": 3.02}, "neighbours": {"Y": "8 Pt at 3.02 Å [distorted cube]", "Pt": "4 Zn at 2.59 Å, 1 Pt at 2.71 Å and 4 Y at 3.02 Å", "Zn": "4 Pt at 2.59 Å and 4 Zn at 2.69 Å"}, "shortest_distances_of_other_pairs_Å": {"Y–Zn": 3.65, "Y–Y": 3.81}, "lowest_mixture_of_other_formulas": [{"formula": "Y2Pt4Zn3", "space_group": "Cmce", "share_of_atoms": 0.6, "formation_energy_eV_per_atom": -0.977, "structure_is_from": "OQMD"}, {"formula": "YPt2Zn3", "space_group": "P6/mmm", "share_of_atoms": 0.4, "formation_energy_eV_per_atom": -0.805, "structure_is_from": "OQMD"}], "energy_above_that_mixture_meV_per_atom": 18}, "notes_on_the_results": {"notes": ["The relaxed crystal is itself among the listed phases, one from OQMD.", "No lower state came from starting with parallel spins."]}, "run_times": {"relaxation_and_ground_state": ["The learned potential PET-MAD, first guess at the structure, which DFT may not use (5 atoms): 19 s on 4 vCPUs (AMD EPYC).", "Our DFT code, r²SCAN single point, 5 runs (5 atoms): from 6 s (400 k-points, light settings) to 9 s (400 k-points, spin-polarised, light settings) on 4 vCPUs (AMD EPYC), summing to 39 s.", "Our DFT code, r²SCAN relaxation (5 atoms, 400 k-points, 6 steps): 13 s on 4 vCPUs (AMD EPYC).", "Our DFT code, r²SCAN single point with band energies (5 atoms, 512 k-points, bands at 210 k-points): 16 s on 4 vCPUs (AMD EPYC).", "Our DFT code, r²SCAN single point with density of states (5 atoms, 243 k-points, 1,944-point k-mesh for the density of states): 11 s on 4 vCPUs (AMD EPYC).", "Our DFT code, r²SCAN+SOC single point with density of states (5 atoms, 243 k-points, 1,944-point k-mesh for the density of states): 12 s on 16 vCPUs (AMD EPYC).", "Together these used 9.7 vCPU-minutes."]}}